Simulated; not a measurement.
{"formula": "YPd7Te2", "space_group": "I4/mmm", "property": "electric field gradients and quadrupole couplings", "method": {"name": "r²SCAN", "program": "our DFT code", "known_error": "In our tests on 74 crystals, 83 quadrupole couplings of various elements lay typically 10% from the measured ones, and within 25% four times in five, though small ones can be far off."}, "notes": ["The gradients are for atoms at rest. Vzz is the tensor's principal value of largest size. A coupling is the size of eQVzz/h, for the isotope's tabulated quadrupole moment Q (Stone, IAEA, INDC(NDS)-0833, 2021). A site's number counts its element's sites in the structure's order.", "Spin–orbit coupling is left out, which can move the gradients at and beside Te. In our tests it moved some heavy elements' by next to nothing, and Bi's in Bi₂Se₃ by over half."], "caution": "Some of these results are doubtful; see the notes after them.", "structure": {"cell": {"a": 4.172, "c": 21.628}, "sites": [["Y", "2a", 0, 0, 0], ["Pd", "2b", 0, 0, 0.5], ["Pd", "4d", 0, 0.5, 0.25], ["Pd", "8g", 0, 0.5, 0.0929], ["Te", "4e", 0, 0, 0.3292]], "relaxed_in": "r²SCAN", "starting_structure": "a calculated one from the Alexandria database"}, "values": {"sites": {"Y": {"Vzz_1e21_V_per_m2": 0.81, "asymmetry": 0.0}, "Pd1": {"Vzz_1e21_V_per_m2": -4.99, "asymmetry": 0.0, "Vzz_axis": "along c", "isotope": "105Pd", "quadrupole_coupling_size_MHz": 79.7, "highest_NQR_line_MHz": 23.9}, "Pd2": {"Vzz_1e21_V_per_m2": 2.91, "asymmetry": 0.0, "Vzz_axis": "along c", "isotope": "105Pd", "quadrupole_coupling_size_MHz": 46.4, "highest_NQR_line_MHz": 13.9}, "Pd3": {"Vzz_1e21_V_per_m2": 2.69, "asymmetry": 0.39, "Vzz_axis": "along c", "isotope": "105Pd", "quadrupole_coupling_size_MHz": 43.0, "highest_NQR_line_MHz": 12.5}, "Te": {"Vzz_1e21_V_per_m2": 5.46, "asymmetry": 0.0}}}, "ground_state": {"method": "r²SCAN", "program": "our DFT code", "energy_above_hull_meV_per_atom": 42, "magnetic_order": "none"}, "notes_on_the_results": {"notes": ["By Löwdin's projections, Pd1's d orbitals hold 9.37 electrons, and dxy + dx²−y² − (dxz + dyz)/2 − dz² is −0.01, with z along the axis of Vzz; Pd2's d orbitals hold 9.43 electrons, and dxy + dx²−y² − (dxz + dyz)/2 − dz² is +0.03, with z along the axis of Vzz; Pd3's d orbitals hold 9.37 electrons, and dxy + dx²−y² − (dxz + dyz)/2 − dz² is +0.03, with z along the axis of Vzz. These counts move charge from anions to cations, so they compare only between sites with like neighbours, and to about 0.03 electron. A positive imbalance makes Vzz more positive, but uneven p orbitals, which aren't counted, often outweigh it.", "The gradient at Pd1, Pd2 and Pd3 is what is left of large parts that cancel. In our repeats of gradients over 0.3 × 10²¹ V/m² that passed our other checks, our DFT code's and VASP's sizes differed by over a quarter at 3 of 36 sites of Pd and 12 of 55 of Pt.", "At Y and Te, a coarser mesh of k-points may change the gradient by up to a quarter, or by 0.04 × 10²¹ V/m² where it is small."]}, "run_times": {"this_property": ["Our DFT code, r²SCAN single point with electric field gradients, 2 runs (10 atoms): 10 s (1,125 k-points) and 19 s (2,304 k-points) on 16 vCPUs (AMD EPYC).", "Our DFT code, r²SCAN single point (10 atoms, 576 k-points): 28 s on 4 vCPUs (AMD EPYC).", "Together these used 9.6 vCPU-minutes."]}}